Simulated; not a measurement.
{"formula": "CdZnGe2As4", "space_group": "I-4", "property": "large polarons", "method": {"name": "r²SCAN, by Fröhlich's model and Feynman's solution of it, from the band masses, the Born charges and the vibrations at Γ", "program": "dft", "known_error": "In our tests on six simple semiconductors and halides, the electrons' coupling lay within 20% of the value that follows from measurements in five (listed by Devreese, arXiv:cond-mat/0004497) and was half of it in CuCl (whose measured phonon we took from memory), and holes, edges of d or f bands and compounds of Pb, Bi or Po weren't tested."}, "notes": ["Spin–orbit coupling is left out. Where an edge is made of the levels of As, other than s levels, it can change that carrier's mass severalfold, and the other values change with the mass.", "Masses are in electron masses, at the polar phonons' energy from each band edge, and α is the Fröhlich coupling. The model leaves out short-range forces, which can trap a carrier whatever its α."], "caution": "Some of these results are doubtful; see the notes after them.", "structure": {"cell": {"a": 5.818, "c": 11.288}, "sites": [["Cd", "2a", 0, 0, 0], ["Zn", "2c", 0, 0.5, 0.25], ["Ge", "2b", 0, 0, 0.5], ["Ge", "2d", 0, 0.5, 0.75], ["As", "8g", 0.2352, 0.2385, 0.6299]], "relaxed_in": "r²SCAN", "starting_structure": "a calculated one from the Open Quantum Materials Database"}, "values": {"electron_frohlich_coupling": 0.03, "electron_polaron_binding_meV": 0.88, "electron_polaron_mass_m_e": 0.031, "hole_frohlich_coupling": 0.089, "hole_polaron_binding_meV": 2.6, "hole_polaron_mass_m_e": 0.25, "mean_longitudinal_polar_phonon_meV": 29}, "ground_state": {"method": "r²SCAN", "program": "dft", "energy_above_hull_meV_per_atom": 10, "magnetic_order": "none"}, "notes_on_the_results": {"notes": ["ε∞ is 14.61 and ε₀ is 16.6, and 1/ε∞ − 1/ε₀, as a mean over directions, is 0.00815. The longitudinal polar modes that screen most lie between 21 and 34 meV.", "Electrons, at Γ: the conductivity mass is 0.031, and α uses ⟨√m⟩² = 0.029. Summed over the polar modes, α is 0.03, and with a mean phonon of 29 meV the length √(ħ/2mω) is 67.8 Å. The polaron is bound by 0.88 meV, and its mass is 0.031.", "Holes, at Γ: the conductivity mass is 0.24, and α uses ⟨√m⟩² = 0.24. Summed over the polar modes, α is 0.09, and with a mean phonon of 29 meV the length √(ħ/2mω) is 23.6 Å. The polaron is bound by 2.6 meV, and its mass is 0.25. With the band's anisotropy, the coupling adds to the polaron's mass, to first order, as α = 0.11 would in a round band. By direction and band, the masses run from about 0.026 to 0.50 or more, so one mass stands for them only roughly.", "Each band within 0.12 eV of an edge is calculated out to 0.4 Å⁻¹ from it, and interpolated smoothly between the calculated directions. The conductivity mass is from the carriers' mean squared speed in those bands, by Boltzmann's weights. Their kT is set to two fifths of the phonons' energy, so that a parabolic band's current would be carried at that energy.", "For the coupling and the range of masses, a band is taken as a parabola in each direction, which understates α and the polaron's mass where it flattens further out. Where it doesn't reach the phonons' energy, the parabola is fitted where it comes nearest to that, and is rough. In the coupling, a split-off band counts by its Boltzmann factor at 300 K, or is left out if it's over 0.04 eV away and flat in some direction. A polaron's mass is the conductivity mass times the factor that Feynman's whole solution gives for the ellipsoid that best fits its band.", "With so narrow a calculated gap, ε∞ and a light band's mass can be far off, and the polarons' values with them.", "The remaining notes are on the crystal's structure and ground state.", "In r²SCAN, a gap as narrow as this crystal's is often half the real one, or less."]}, "run_times": {"this_property": ["r²SCAN DFPT Γ-point phonons, permittivity and Born charges with their ground state (8 atoms, 200 k-points, 7,488-point non-uniform k-mesh for the field's response in a reduced basis): 58 min on 32 vCPUs (Intel Xeon).", "r²SCAN DFPT permittivity and Born charges with their ground state (8 atoms, 800 k-points, 13,600-point non-uniform k-mesh for the field's response in a reduced basis): 2.8 h on 32 vCPUs (Intel Xeon).", "r²SCAN single point with band energies, 2 runs (8 atoms, 128 k-points): 17 s (bands at 49 k-points) and 54 s (bands at 169 k-points) on 4 vCPUs.", "Together these used 121 vCPU-hours."]}}